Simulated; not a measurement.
{"formula": "Cu2MgTiS4", "space_group": "I-42m", "property": "elastic stiffness", "method": {"name": "r²SCAN, from the stresses under strains of about 1% with the atoms relaxed, at 0 K", "program": "dft", "known_error": "In our tests of r²SCAN on semiconductors and insulators without moments, the bulk modulus was typically 6% from the measured one (167 crystals), and the shear modulus 4%, mostly too high (57)."}, "notes": ["The constants are the independent ones, in Voigt's notation, with x along a and y in the plane of a and b.", "The first three moduli are a polycrystal's, as Hill's means of Reuss's and Voigt's bounds, and they give the sound speeds and the Debye temperature. The hydrostatic bulk modulus is a single crystal's, in the limit of zero pressure. The minimum conductivity is Cahill's estimate of what vibrations alone would carry in the same solid fully disordered, at high temperature, and isn't the crystal's.", "An elastically stable crystal can still have unstable vibrations.", "The remaining notes are on the crystal's structure and ground state.", "r²SCAN puts Cu's and Ag's filled d levels too high, so such a compound's gap is typically 0.6 to 1.1 eV too narrow, and can close."], "structure": {"cell": {"a": 5.466, "c": 10.481}, "sites": [["Cu", "4d", 0, 0.5, 0.25], ["Mg", "2a", 0, 0, 0], ["Ti", "2b", 0, 0, 0.5], ["S", "8i", 0.2373, 0.2373, 0.3694]], "relaxed_in": "r²SCAN", "starting_structure": "a calculated one from the Alexandria database"}, "values": {"bulk_modulus_GPa": 77.6, "shear_modulus_GPa": 21.8, "young_modulus_GPa": 59.7, "poisson_ratio": 0.37, "elastically_stable": true, "elastic_constants_GPa": {"C11": 99.4, "C12": 71.5, "C13": 66.0, "C33": 93.5, "C44": 26.0, "C66": 33.3}, "density_g_per_cm3": 3.47, "hydrostatic_bulk_modulus_GPa": 77.4, "bulk_modulus_bounds_GPa": [77.4, 77.7], "shear_modulus_bounds_GPa": [20.6, 23.0], "universal_anisotropy_index": 0.59, "bulk_over_shear_modulus": 3.56, "young_moduli_along_x_y_z_GPa": [41.1, 41.1, 42.5], "linear_compressibilities_along_x_y_z_per_TPa": [3.78, 3.78, 5.35], "longitudinal_sound_speed_km_per_s": 5.54, "transverse_sound_speed_km_per_s": 2.5, "mean_sound_speed_km_per_s": 2.82, "debye_temperature_K": 312, "minimum_lattice_thermal_conductivity_W_per_m_K": 0.81}, "ground_state": {"method": "r²SCAN", "program": "dft", "energy_above_hull_meV_per_atom": 45, "magnetic_order": "none"}, "run_times": {"this_property": ["r²SCAN relaxation in a fixed cell for the elastic constants, 2 runs (8 atoms, 147 k-points, 4 steps): 20 to 24 s each on 16 vCPUs (Intel Xeon).", "r²SCAN relaxation in a fixed cell for the elastic constants, 3 runs (8 atoms, 147 k-points): from 16 s (1 step) to 59 s (4 steps) on 4 vCPUs (Intel Xeon), summing to 2.0 min.", "Together these used 20 vCPU-minutes."]}}